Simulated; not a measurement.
{"formula": "Ba4MgSi2N6", "space_group": "Fddd", "property": "refractive index and optical absorption", "method": {"name": "r²SCAN by independent particles, moved to HSE06's gap, without excitons, local fields, phonons or spin–orbit coupling", "program": "dft", "known_error": "In our tests on 54 crystals with direct gaps over 1.2 eV, it missed the refractive index measured below the gap by 3% on average, while Abbe numbers were about a quarter too high, and absorption near the edge was often only half the measured."}, "notes": ["The onsets share the error of HSE06's gap. In our tests on 150 semiconductors to which it gave 1 to 4 eV, HSE06 missed the measured gap by 0.3 eV on average, and was up to about 1 eV too narrow in ionic ones.", "Coordinates of k are in the reciprocal axes of the conventional cell.", "The remaining notes are on the crystal's structure and ground state.", "The gap in r²SCAN is typically 20 to 30% too narrow, by our tests."], "structure": {"origin_choice": 2, "cell": {"a": 7.891, "b": 11.363, "c": 20.412}, "sites": [["Ba", "16g", 0.125, 0.125, 0.2938], ["Ba", "16g", 0.125, 0.125, 0.4749], ["Mg", "8a", 0.125, 0.125, 0.125], ["Si", "16e", 0.4671, 0.125, 0.125], ["N", "16f", 0.125, 0.5099, 0.125], ["N", "32h", 0.0855, 0.3705, 0.4431]], "relaxed_in": "r²SCAN", "starting_structure": "a calculated one from the Materials Project"}, "values": {"refractive_index_at_long_wavelengths": 2.28, "electronic_permittivity": 5.19, "refractive_index_at_589_nm": 2.41, "refractive_index_at_589_nm_by_polarisation": {"along a": 2.41, "along b": 2.36, "along c": 2.45}, "birefringence_at_long_wavelengths": 0.049, "birefringence_at_589_nm": 0.089, "abbe_number": null, "onset_of_direct_absorption_at_1_per_μm_eV": 2.75, "onset_above_band_gap_eV": 0.2, "onset_of_direct_absorption_at_10_per_μm_eV": 3.32, "direct_absorption_at_589_nm_per_μm": 0, "efficiency_of_an_ideal_solar_cell_0.5_μm_thick_by_direct_absorption_percent": 6.7}, "ground_state": {"method": "r²SCAN", "program": "dft", "energy_above_hull_meV_per_atom": 0, "magnetic_order": "none"}, "notes_on_the_results": {"notes": ["Every transition is moved up by 0.63 eV, which makes the least direct gap 2.72 eV, as in HSE06. The band gap in HSE06 is 2.55 eV, and without phonons nothing is absorbed between the two.", "The transition across r²SCAN's least direct gap, at a point near k = (0.7, 0, 0), is weak: its Kane energy 2|p|²/m is 0.25 eV, as a mean over polarisations (0.00 along a, 0.00 along b and 0.76 along c). The first transition at that point whose mean Kane energy is 1 eV or more lies 1.56 eV higher.", "Some polarisation reaches 1 per μm at 2.72 eV, and at 3.14 eV all of them do, a spread of 0.43 eV. By axis, it is first reached at 3.04 eV along a, 3.14 eV along b and 2.72 eV along c.", "Up to 10 eV, the mean ε₂, smoothed, has peaks of 5.0 at 4.4 eV, 5.1 at 5.6 eV and 5.2 at 7.7 eV.", "The mean index rises by 0.1297 from 656 to 486 nm, for an Abbe number of 10.9, which doesn't count, since the crystal absorbs at or near those wavelengths.", "Sunlight (AM1.5G) offers 5.6 mA/cm² above the band gap of 2.55 eV, of which a film 500 nm thick on a mirror, with no reflection at its front, absorbs 3.2. With only the radiative loss of a perfect absorber with that gap, a film's efficiency would be 6.7%."]}, "run_times": {"this_property": ["HSE06 single point with band energies (26 atoms, 24 k-points, bands at 3 k-points): 2.6 min on 16 vCPUs (AMD EPYC).", "r²SCAN single point with independent-particle optics, 2 runs (26 atoms, 48 k-points): 25 s (1 k-point for the optics, 80 empty bands) and 18 min (131 empty bands) on 4 vCPUs (AMD EPYC).", "Together these used 1.9 vCPU-hours."]}}